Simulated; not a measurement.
{"formula": "Ba2Pt3Ga5", "space_group": "Ibam", "property": "optical response and colour of a metal", "method": {"name": "r²SCAN", "program": "dft", "known_error": "In our tests on 21 metals, its reflectance near 633 nm missed the measured one by 4 percentage points in the median, but by 19 to 28 in copper, TiN and AuAl₂, and in an earlier test by 38 in VN."}, "notes": ["The spectrum is that of independent particles, without local fields or spin–orbit coupling. The free electrons' damping isn't calculated, but taken as 0.1 eV. The transitions between bands are smeared by 0.1 eV, and their lifetimes, which would smooth peaks and dips, are left out.", "A reflectance is a flat surface's at normal incidence, and the colour is that of its mirror reflection in daylight. They and ε are means over polarisations. The film is free-standing and has that mean ε, and the sunlight is AM1.5G. The sphere is far smaller than the wavelength, and a value for a range is a mean over photon energy.", "The lowest plasmon is taken as the first energy at which ε₁ rises through zero with an ε₂ under 2, or under 5 if that zero is sharp. The strongest peak of energy loss can lie far higher. Over 8 eV ε₁ often grazes zero, so the plasmon can be many eV wide, and another zero could have counted. Its energy hasn't been tested against measurement."], "values": {"unscreened_plasma_energy_of_free_electrons_eV": 2.99, "least_unscreened_plasma_energy_over_polarisations_eV": 2.26, "polarisation_of_plasmon_and_onset": "along c", "lowest_plasmon_eV": 12.05, "interband_onset_eV": null, "reflectance_percent": {"450 nm": 45, "550 nm": 54, "633 nm": 59, "650 nm": 60}, "permittivity_at_633_nm": {"ε1": -6.5, "ε2": 15}, "interband_ε2": {"0.5 eV": 93, "0.75 eV": 48, "1 eV": 35, "1.25 eV": 27, "1.5 eV": 24, "2 eV": 14, "3 eV": 9.0, "5 eV": 6.7}, "plasmonic_quality_−ε1/ε2_at_633_nm": 0.44, "colour_CIELAB": {"L*": 79, "a*": 0, "b*": 8, "C*": 8}, "sunlight_absorbed_by_an_opaque_piece_percent": 40, "daylight_through_a_10_nm_film_percent": 33, "width_of_hyperbolic_range_eV": 0.0, "absorption_of_a_small_sphere_in_water_um2_per_um3": {"400 to 700 nm": 23, "700 to 1350 nm": 5.4}, "mean_interband_ε2_from_800_to_2500_nm": 40}, "structure": {"cell": {"a": 10.747, "b": 12.844, "c": 6.112}, "sites": [["Ba", "8j", 0.2322, 0.3683, 0], ["Pt", "4a", 0, 0, 0.25], ["Pt", "8j", 0.1076, 0.6349, 0], ["Ga", "4b", 0.5, 0, 0.25], ["Ga", "8g", 0, 0.2256, 0.25], ["Ga", "8j", 0.1452, 0.1054, 0]], "relaxed_in": "r²SCAN", "starting_structure": "a calculated one from the Alexandria database"}, "ground_state": {"method": "r²SCAN", "program": "dft", "energy_above_hull_meV_per_atom": 30, "magnetic_order": "none"}, "notes_on_the_results": {"notes": ["The free electrons' plasma energy is 2.99 eV (2.3 along a, 3.1 along b and 3.5 along c). The plasmon is given for light polarised along c, where the crystal conducts best. That polarisation's ε₁ first rises through zero at 2.10 eV, but with an ε₂ of 14 that is too damped to count as a plasmon. The lowest zero that is sharp, or has little loss, is the plasmon at 12.05 eV.", "For light polarised along c, the ε₂ of the transitions between bands is already over 1 at 0.3 eV, the lowest energy that is looked at, so no onset is given. A clear window, in which it stays under 1 just above the plasmon, is looked for only where the plasmon lies under 5 eV.", "At 633 nm, by axis, ε is −9.5 + 18i along a, −8.0 + 13i along b and −2.1 + 14i along c. Depending on the polarisation, it reflects 64% along a, 62% along b and 51% along c, a contrast of 13 points.", "The absorption of a small sphere of it in water has no strong, clear peak between 0.5 and 5 eV, but rises to 70 μm² per μm³ by 5 eV. The sphere's plasmon needs ε₁ near −3.5 and a small ε₂.", "From 3.10 eV to 5.00 eV, ε₁ is negative for one polarisation and positive for another, and that is the widest of several such stretches. But to count as hyperbolic it has to be larger in size than ε₂ in both, and no such range is 0.05 eV wide. Within that stretch it comes nearest at 3.68 eV, where ε is 2.2 + 7.5i along a, 1.9 + 8.3i along b and −3.0 + 8.9i along c."]}, "run_times": {"this_property": ["r²SCAN single point with independent-particle optics (20 atoms, 144 k-points, 311 bands, k·p interpolation between the k-points): 3.4 min on 16 vCPUs (Intel Xeon)."]}}